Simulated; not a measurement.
{"conductor": "Au (fcc)", "boundary": "Σ3 (771)/(113)[1-10] asymmetric tilt boundary", "disorientation_deg": 60.0, "series": ["The resistance of grain boundaries in Au (fcc): the misorientation of the (111) twin, on other planes through [1-10]", "The resistance of the Σ3 (771)/(113)[1-10] asymmetric tilt boundary in cubic conductors"], "method": "Landauer transmission at zero bias between two semi-infinite perfect crystals, from plane-wave PAW DFT in our DFT code, in r²SCAN, PBEsol, LAK (the meta-GGA of Lebeda, Aschebrock and Kümmel) and PBEsol+SOC (with spin–orbit coupling), all on one structure. The junction's potential comes from a slab of 133 atoms, with about 15 Å or more of each crystal, k-points that span 38 Å or more, a Gaussian smearing of 0.1 eV and no search for lower electronic states. Each crystal's potential comes from a bulk run of its own. The plane waves fade out smoothly around 420 eV in r²SCAN, 330 eV in PBEsol, 570 eV in LAK and 330 eV in PBEsol+SOC. The conductance per area, G, is averaged over the electrons' energies at 300 K, with the atoms at rest, and is summed over 1,122 inequivalent k-points in r²SCAN, which the program refined. With G₁ and G₂ the perfect crystals' ballistic conductances, the specific resistance is 1/G − (1/G₁ + 1/G₂)/2, a formula that takes the arriving electrons' directions to be randomised. 1 fΩ m² is 10⁻¹⁵ Ω m². In r²SCAN, PBEsol, LAK and PBEsol+SOC we left out the program's second self-consistent run, at 300 K and on refined k-points.", "structure_found_by": "The clean boundary is flat, ordered and at 0 K. 1,130 trials on interatomic potentials, ranked by the learned potential PET-MAD, proposed its forms. r²SCAN relaxed the best in a periodic bicrystal, whose boundaries are about 13 Å apart, and this is the lowest that ended soundly, or the simplest that ties with it. It was then set between two perfect crystals at r²SCAN's lattice, which were held at the offset of that bicrystal's grains, and r²SCAN relaxed the 25 Å between them again, in a slab with about 7 Å or more of each.", "tests": "On 15 ordered grain boundaries in 11 conductors, 25 Å of each crystal in the slab changed the resistance by at most 0.5%. Relaxing a region about 10 Å thicker around each of those boundaries changed its resistance by at most 2%. As a second code, SIESTA with TBtrans repeated 200 of our smaller ordered boundaries in PBEsol, on the same structures and by the same formula. Of those, 95 had a guest, and 183 were drawn at random. It gave no result on 2 more. Our DFT code's whole resistance differed from SIESTA's by a median 1.3%, and by at most 20%.", "lab_check": "This method missed its lab check. As a share of what measured polycrystals show for each boundary crossed, which is itself uncertain by up to twofold, the median resistance of clean coincidence boundaries was about 90% in Al, 20% in Cu and 20% in Ni. Against less certain measurements it was about 50% in Au and 80% in Mo. Aluminium's coherent twin resisted 9 times as much as in its one measurement, in each of two programs. Earlier studies by this method missed too, as real boundaries in bulk metals resisted more than the calculated ones.", "results": {"r²SCAN": {"specific_resistance_fOhm_m2": 0.126, "conductance_per_fOhm_m2": 0.7992, "perfect_crystal's_ballistic_conductance_per_fOhm_m2": {"lower grain": 0.9, "upper grain": 0.877}, "percent_of_channels_reflected": {"lower grain": 11.2, "upper grain": 8.9}, "percent_that_must_reflect_for_want_of_a_channel_at_the_same_wavevector_of_this_cell": {"lower grain": 5.0, "upper grain": 2.0}, "program's_estimate_of_the_k_sum's_error_in_the_conductance_percent": 0.2}, "PBEsol": {"specific_resistance_fOhm_m2": 0.133, "conductance_per_fOhm_m2": 0.7932, "perfect_crystal's_ballistic_conductance_per_fOhm_m2": {"lower grain": 0.897, "upper grain": 0.877}, "percent_of_channels_reflected": {"lower grain": 11.6, "upper grain": 9.52}, "percent_that_must_reflect_for_want_of_a_channel_at_the_same_wavevector_of_this_cell": {"lower grain": 5.0, "upper grain": 2.0}, "program's_estimate_of_the_k_sum's_error_in_the_conductance_percent": 0.3}, "LAK": {"specific_resistance_fOhm_m2": 0.119, "conductance_per_fOhm_m2": 0.8046, "perfect_crystal's_ballistic_conductance_per_fOhm_m2": {"lower grain": 0.903, "upper grain": 0.877}, "percent_of_channels_reflected": {"lower grain": 10.9, "upper grain": 8.28}, "percent_that_must_reflect_for_want_of_a_channel_at_the_same_wavevector_of_this_cell": {"lower grain": 5.0, "upper grain": 2.0}, "program's_estimate_of_the_k_sum's_error_in_the_conductance_percent": 0.2}, "PBEsol+SOC": {"specific_resistance_fOhm_m2": 0.147, "conductance_per_fOhm_m2": 0.784, "perfect_crystal's_ballistic_conductance_per_fOhm_m2": {"lower grain": 0.896, "upper grain": 0.876}, "percent_of_channels_reflected": {"lower grain": 12.4, "upper grain": 10.5}, "percent_that_must_reflect_for_want_of_a_channel_at_the_same_wavevector_of_this_cell": {"lower grain": 5.0, "upper grain": 2.0}, "program's_estimate_of_the_k_sum's_error_in_the_conductance_percent": 0.2}}, "range_across_methods_as_percent_of_their_mean": 21.0, "resistivity_that_one_such_boundary_across_a_line_every_10_nm_would_add_uOhm_cm": {"r²SCAN": 1.26, "PBEsol": 1.33, "LAK": 1.19, "PBEsol+SOC": 1.47}, "copper_calculated_likewise": {"boundary": "Σ3 (771)/(113)[1-10] asymmetric tilt boundary", "specific_resistance_fOhm_m2": {"r²SCAN": 0.0963, "PBEsol": 0.095, "LAK": 0.1}, "this_boundary's_over_that": {"r²SCAN": 1.3, "PBEsol": 1.4, "LAK": 1.2}}, "the_boundary": {"about": "In r²SCAN, for the clean boundary in the periodic bicrystal. A bond joins atoms within 3.52 Å. An atom is disturbed if its neighbours lie, as a root mean square, over a tenth of the shortest bond from their places in either grain. So small an energy is sensitive to the k-points. ", "lattice_constants_A": [4.124, 4.124, 4.124], "energy_J_m2": 0.177, "excess_volume_A3_per_A2": 0.17, "repeat's_area_A2": 42.3, "the_boundary's_plane_is": "no mirror or glide plane", "disturbed_atoms_per_nm2": 23.6, "net_bonds_missing_per_nm2": 9.5, "shortest_distances_A": {"bicrystal": {"Au–Au": 2.8}, "bulk": {"Au–Au": 2.92}}}, "its_electrons": {"method": "r²SCAN", "percent_reflected_at_0.15_eV_below_the_Fermi_level_at_it_and_0.15_eV_above": [9.7, 10, 11], "least_and_most_Bader_charge_e": {"between_the_crystals": {"Au": [-0.02, 0.01]}, "in_the_lower_crystal": {"Au": 0.0}}}, "structure": {"repeat_in_the_plane_A": [[2.9164, 0.0, 0.0], [-1.4582, 14.5091, 0.0]], "lower_crystal": {"fills_the_heights_below_A": 1.005, "vectors_A": [[-2.9164, 0.0, 0.0], [-1.4582, -14.5091, 0.0], [0.0, -4.1036, 0.4145]], "atoms_A": [["Au", 0.0, 0.0, 7.015]]}, "atoms_between_A": [["Au", 1.458, 13.927, 1.211], ["Au", 1.458, 9.827, 1.626], ["Au", 1.458, 5.721, 2.036], ["Au", 1.458, 1.614, 2.457], ["Au", 0.0, 12.028, 2.872], ["Au", 0.0, 7.934, 3.287], ["Au", 0.0, 3.813, 3.699], ["Au", 1.458, 14.22, 4.119], ["Au", 1.458, 10.145, 4.536], ["Au", 1.458, 6.028, 4.925], ["Au", 1.458, 1.893, 5.36], ["Au", 0.0, 12.339, 5.793], ["Au", 0.0, 8.258, 6.177], ["Au", 0.0, 4.097, 6.573], ["Au", 0.0, -0.011, 7.049], ["Au", 1.458, 10.484, 7.456], ["Au", 1.458, 6.327, 7.787], ["Au", 1.458, 2.152, 8.253], ["Au", 0.0, 12.674, 8.779], ["Au", 0.0, 8.553, 9.045], ["Au", 0.0, 4.386, 9.422], ["Au", 0.0, 0.27, 10.066], ["Au", 1.458, 10.804, 10.346], ["Au", 1.458, 6.59, 10.645], ["Au", 1.458, 2.461, 11.11], ["Au", 0.0, 8.808, 11.884], ["Au", 0.0, 13.171, 11.907], ["Au", 0.0, 4.622, 12.308], ["Au", 1.458, 11.036, 13.144], ["Au", 0.0, 1.745, 13.413], ["Au", 1.458, 6.798, 13.509], ["Au", 1.458, 13.613, 14.41], ["Au", 1.458, 4.018, 14.708], ["Au", 0.0, 8.976, 14.724], ["Au", 1.458, 1.311, 15.819], ["Au", 0.0, 6.232, 15.948], ["Au", 1.458, 11.116, 15.939], ["Au", 0.0, 13.278, 17.048], ["Au", 0.0, 3.542, 17.14], ["Au", 1.458, 8.43, 17.186], ["Au", 0.0, 0.931, 18.333], ["Au", 1.458, 5.764, 18.405], ["Au", 0.0, 10.637, 18.415], ["Au", 1.458, 12.839, 19.592], ["Au", 1.458, 3.127, 19.617], ["Au", 0.0, 7.978, 19.651], ["Au", 1.458, 10.19, 20.885], ["Au", 1.458, 0.509, 20.847], ["Au", 0.0, 5.333, 20.881], ["Au", 0.0, 12.392, 22.094], ["Au", 0.0, 2.7, 22.104], ["Au", 1.458, 7.542, 22.122], ["Au", 0.0, 0.07, 23.346], ["Au", 1.458, 4.899, 23.361], ["Au", 0.0, 9.748, 23.362], ["Au", 1.458, 2.263, 24.591], ["Au", 0.0, 7.104, 24.598], ["Au", 1.458, 11.949, 24.587], ["Au", 0.0, 4.464, 25.843], ["Au", 1.458, 9.307, 25.843], ["Au", 0.0, 14.14, 25.84]], "upper_crystal": {"fills_the_heights_above_A": 26.459, "vectors_A": [[2.9164, 0.0, 0.0], [-1.4582, 4.8364, 0.0], [-1.4582, 2.1984, 1.2436]], "atoms_A": [["Au", 0.0, 7.987, 19.62]]}}, "run_times": ["r²SCAN relaxation between two leads, in our DFT code (96 atoms): 169 s on 32 vCPUs (AMD EPYC).", "r²SCAN transmission in our DFT code (133 atoms): 2,311 s on 32 vCPUs (AMD EPYC).", "PBEsol transmission in our DFT code (133 atoms): 6,004 s on 32 vCPUs (Intel Xeon).", "LAK transmission in our DFT code (133 atoms): 6,053 s on 32 vCPUs (Intel Xeon).", "PBEsol+SOC transmission in our DFT code (133 atoms): 1,199 s on one H100."]}